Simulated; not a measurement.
{"formula": "CaLaCu", "space_group": "I4mm", "property": "optical response and colour of a metal", "method": {"name": "r²SCAN+rVV10", "program": "dft", "known_error": "In our tests on 21 metals, its reflectance near 633 nm missed the measured one by 4 percentage points in the median, but by 19 to 28 in copper, TiN and AuAl₂, and in an earlier test by 38 in VN."}, "notes": ["The spectrum is that of independent particles, without local fields or spin–orbit coupling. The free electrons' damping isn't calculated, but taken as 0.1 eV. The transitions between bands are smeared by 0.1 eV, and their lifetimes, which would smooth peaks and dips, are left out.", "A reflectance is a flat surface's at normal incidence, and the colour is that of its mirror reflection in daylight. They and ε are means over polarisations. The film is free-standing and has that mean ε, and the sunlight is AM1.5G. The sphere is far smaller than the wavelength, and a value for a range is a mean over photon energy.", "The lowest plasmon is taken as the first energy at which ε₁ rises through zero with an ε₂ under 2, or under 5 if that zero is sharp. The strongest peak of energy loss can lie far higher. Over 8 eV ε₁ often grazes zero, so the plasmon can be many eV wide, and another zero could have counted. Its energy hasn't been tested against measurement."], "caution": "The crystal's structure or ground state is in some doubt; see the notes after the results.", "structure": {"cell": {"a": 3.584, "c": 13.421}, "sites": [["Ca", "2a", 0, 0, 0], ["La", "2a", 0, 0, 0.2589], ["Cu", "2a", 0, 0, 0.6334]], "relaxed_in": "r²SCAN+rVV10", "starting_structure": "a calculated one from the Alexandria database"}, "values": {"unscreened_plasma_energy_of_free_electrons_eV": 3.36, "least_unscreened_plasma_energy_over_polarisations_eV": 2.99, "polarisation_of_plasmon_and_onset": "across c", "lowest_plasmon_eV": 10.64, "interband_onset_eV": null, "reflectance_percent": {"450 nm": 54, "550 nm": 60, "633 nm": 61, "650 nm": 61}, "permittivity_at_633_nm": {"ε1": -7.5, "ε2": 14}, "interband_ε2": {"0.5 eV": 43, "0.75 eV": 47, "1 eV": 33, "1.25 eV": 34, "1.5 eV": 21, "2 eV": 13, "3 eV": 6.6, "5 eV": 5.6}, "plasmonic_quality_−ε1/ε2_at_633_nm": 0.54, "colour_CIELAB": {"L*": 81, "a*": -1, "b*": 6, "C*": 6}, "sunlight_absorbed_by_an_opaque_piece_percent": 39, "daylight_through_a_10_nm_film_percent": 35, "width_of_hyperbolic_range_eV": 0.0, "absorption_of_a_small_sphere_in_water_um2_per_um3": {"400 to 700 nm": 29, "700 to 1350 nm": 5.8}, "mean_interband_ε2_from_800_to_2500_nm": 36}, "ground_state": {"method": "r²SCAN+rVV10", "program": "dft", "energy_above_hull_meV_per_atom": 86, "magnetic_order": "ferromagnetic"}, "notes_on_the_results": {"notes": ["The free electrons' plasma energy is 3.36 eV (3.5 across c and 3.0 along c). The plasmon is given for light polarised across c, where the crystal conducts best. That polarisation's ε₁ first rises through zero at 0.58 eV, but with an ε₂ of 57 that is too damped to count as a plasmon. The lowest zero that is sharp, or has little loss, is the plasmon at 10.64 eV.", "Up to 8 eV, the mean ε₂ of the transitions between bands has a local peak of 49 at 0.7 eV. For light polarised across c, the ε₂ of the transitions between bands is already over 1 at 0.3 eV, the lowest energy that is looked at, so no onset is given. A clear window, in which it stays under 1 just above the plasmon, is looked for only where the plasmon lies under 5 eV.", "At 633 nm, by axis, ε is −12 + 14i across c and 0.43 + 14i along c. Depending on the polarisation, it reflects 68% across c and 47% along c, a contrast of 21 points.", "The absorption of a small sphere of it in water has no strong, clear peak between 0.5 and 5 eV, but rises to 78 μm² per μm³ by 5 eV. The sphere's plasmon needs ε₁ near −3.5 and a small ε₂.", "From 4.65 eV to 4.99 eV, ε₁ is negative for one polarisation and positive for another, and that is the widest of several such stretches. But to count as hyperbolic it has to be larger in size than ε₂ in both, and no such range is 0.05 eV wide. Within that stretch it comes nearest at 4.80 eV, where ε is −1.1 + 5.2i across c and 0.58 + 4.6i along c.", "r²SCAN+rVV10 puts the filled d bands of Cu too high, so any transitions from them begin too low, in a true metal by some tenths of an eV. These are the figures of the magnetic order that is given, and can change much with that order. The plasma energy and colour can be far off if the moments are false. Local fields would change ε most for light polarised perpendicular to its layers. r²SCAN+rVV10 misplaces the f levels of La, so the transitions from or to them are unreliable.", "The remaining notes are on the crystal's structure and ground state.", "Another structure of this formula, one from Alexandria in space group Cmcm, lies 57 meV per atom below the crystal.", "DFT often gives a metal weak moments that the real one lacks, so this one's may not be real."]}, "run_times": {"this_property": ["r²SCAN+rVV10 single point with independent-particle optics (3 atoms, 2,700 k-points, 1,350-point k-mesh for the optics, 63 bands, k·p interpolation between the k-points, spin-polarised): 2.9 min on 4 vCPUs (Intel Xeon)."]}}